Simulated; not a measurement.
{"material": "amorphous SiO₂/largely crystalline HfO₂ with an oxide layer of 50% Sr and 50% Ta", "family": "dipole layers between amorphous silica and largely crystalline hafnia", "design": {"dopant": "Ta", "codopant": "Sr", "share": 50}, "added_cations_1e14_per_cm2": {"Sr": 3.63, "Ta": 3.63}, "method": "Learned potentials made this structure. NEP89 quenched the two films, and PET-MAD relaxed them, and then, with every mass set to 25 u, melted the middle of the stack at 5000 K, held it at 3200 K for 4.5 ps, cooled it to 1400 K in 9 ps and then to 100 K, and relaxed it. r²SCAN at 500 eV (PAW, Γ point, dipole correction) then relaxed it for up to 12 steps, towards 0.12 eV/Å. Atoms tagged 0 stayed where the potentials put them, and those tagged 2 moved as one body. The undoped stacks' and crystalline oxides' values were calculated beforehand in the DFT code, with the same PAW files. A threshold shift is the vacuum step of a blank, which is the same stack with a layer of HfO₂, less this stack's.", "check_against_measurements": "This method missed its check: for six elements, differences between mean shifts were 0.32 V off, where 0.25 was allowed and predicting no change gives 0.44. That supports a large change's direction, and not its size. The other quantities are unchecked. Measured with Sr alone, in other stacks: the most negative of five caps of unknown dose (Kirsch et al., Applied Physics Letters, 2008), whose shifts were 0.25 to 0.6 V in size (Sivasubramani et al., VLSI Symposium 2007).", "limits": "There is no silicon channel, gate metal or fixed charge, and the layer was put at the interface by hand. The potentials have no explicit long-range electrostatics. PET-MAD's energies favour large dipoles more than r²SCAN's do, so it probably exaggerates differences between layers. The slab's free faces can set its gap. The melt's height is fixed by an assumed volume for each oxide, which the added thickness mostly repeats.", "note": "This is one small glass. Its step scatters from glass to glass by 0.6 to 1.2 V, depending on the layer, so only the mean of many is a prediction. A state's shares are as the DFT code divides it among the atoms, and another division would give other shares.", "zero_of_the_shifts": "The blank only adds HfO₂ to HfO₂, which should shift nothing, yet its vacuum step lies 0.26 ± 0.05 V from that of the stack with no layer, for an unknown cause. So the zero of these shifts is unsure by about that much, and those from the blank were mostly more negative than the measured ones.", "threshold_shift_of_all_cells_V": {"mean": -0.627, "standard_error": 0.074, "cells": 128, "mean_from_the_stack_with_no_layer": -0.362}, "r2SCAN": {"vacuum_step_hafnia_less_silica_eV": -0.793, "slab_gap_eV": 4.24, "highest_filled_state_shares": {"Si": 0.0, "O": 0.96, "Hf": 0.03, "Sr": 0.01, "Ta": 0.0}, "lowest_empty_state_shares": {"Si": 0.01, "O": 0.42, "Hf": 0.23, "Sr": 0.06, "Ta": 0.28}, "threshold_shift_V": -0.603, "largest_force_left_eV_per_angstrom": 0.104, "dopants": {"Sr": {"effective_coordination_number": 5.64, "oxygen_bond_angstrom": 2.573, "share_of_its_oxygens_on_Si": 0.15, "share_of_its_oxygens_on_Hf": 0.75}, "Ta": {"effective_coordination_number": 4.94, "oxygen_bond_angstrom": 1.927, "share_of_its_oxygens_on_Si": 0.0, "share_of_its_oxygens_on_Hf": 0.85}}, "Si_O_Si_bridges": 48, "oxygens_on_one_Si": 1, "O_O_bonds": 0}, "structure_from_the_learned_potentials": {"cell_angstrom": [10.5, 10.5, 29.0], "elements": "Si O O Si O O O O O O O O O O Si O O O O Si O Si O Si O O O Si O O Si O Si Si O O O O O Si O O Si Si Si Si Si O O O O O O Si Si O O O Si Si Si Si O O O O O O Si Si O O O O Hf O O Hf Hf O O Hf O O O O O Hf Hf O O Hf Hf O O Hf O O O O O Hf O O O Hf Hf Hf O O Hf O O O Hf O O O O O O O O Hf O Hf Hf Hf Hf O O O O O O O O Hf Hf Hf Hf O O O O O O Sr Sr Ta Ta O O O O O Ta Sr O O O Sr O Ta O O", "tags": "1001111100110100100000001010110110011001000101000001100100111100111110012212212222211111122211212111212122211212122211221122112121112212122211111111111111111111111111", "positions_angstrom": [[5.356, 5.168, 9.655], [6.033, 1.217, 6.069], [3.886, 8.082, 8.385], [3.154, 4.246, 11.475], [1.261, 1.157, 11.818], [0.46, 6.602, 11.623], [10.323, 0.319, 9.607], [6.774, 4.472, 10.163], [4.447, 2.524, 7.796], [1.002, 2.716, 5.032], [3.328, 2.78, 12.19], [7.728, 2.218, 11.132], [8.086, 0.843, 7.755], [1.418, 7.854, 9.477], [3.244, 1.565, 8.325], [6.092, 9.52, 7.601], [1.508, 4.207, 11.232], [9.304, 9.105, 7.804], [6.905, 5.936, 5.798], [1.547, 9.244, 5.636], [5.449, 5.414, 8.048], [9.769, 4.477, 8.265], [0.288, 3.91, 7.165], [2.596, 6.413, 5.759], [6.494, 0.131, 12.151], [10.462, 9.365, 5.357], [7.946, 10.178, 10.031], [6.982, 0.121, 6.771], [3.606, 5.445, 12.405], [4.054, 4.254, 10.096], [2.14, 1.703, 5.647], [9.296, 4.341, 11.423], [4.54, 6.829, 11.959], [4.805, 9.402, 8.572], [7.857, 9.764, 5.703], [8.912, 3.345, 9.052], [2.973, 7.6, 11.567], [8.753, 5.523, 7.575], [1.642, 5.239, 5.161], [2.86, 1.433, 11.444], [5.622, 3.816, 5.896], [9.032, 7.354, 5.74], [8.516, 5.862, 6.011], [7.808, 0.602, 11.359], [4.952, 2.414, 6.245], [0.154, 0.093, 11.205], [9.152, 8.893, 6.169], [4.192, 6.049, 5.74], [2.104, 0.169, 5.095], [2.278, 7.878, 5.054], [9.487, 4.816, 5.15], [2.817, 1.731, 9.859], [0.732, 9.153, 11.59], [5.515, 5.344, 6.412], [2.284, 7.912, 8.136], [5.285, 9.686, 10.058], [2.138, 6.531, 7.314], [2.01, 1.713, 7.283], [8.96, 10.374, 8.766], [1.495, 7.795, 11.09], [0.21, 5.134, 10.962], [8.108, 3.628, 10.436], [3.814, 0.082, 8.163], [1.738, 9.137, 7.24], [0.078, 5.321, 9.375], [9.302, 0.462, 12.083], [5.146, 6.551, 10.431], [3.798, 0.224, 11.939], [5.142, 9.819, 11.649], [0.465, 4.179, 5.575], [3.65, 2.209, 5.298], [5.071, 8.388, 12.281], [7.297, 10.098, 23.901], [2.049, 3.087, 23.919], [7.159, 8.537, 19.749], [2.049, 10.092, 23.907], [4.492, 6.584, 23.968], [2.083, 8.07, 19.758], [5.922, 3.087, 22.427], [9.736, 3.091, 23.965], [7.296, 3.094, 23.895], [0.676, 10.092, 22.435], [9.738, 6.594, 23.959], [0.928, 1.679, 18.196], [1.649, 4.372, 18.088], [8.316, 1.555, 17.857], [6.054, 3.156, 20.318], [9.988, 2.056, 16.771], [7.27, 4.75, 19.882], [2.049, 6.594, 23.917], [4.493, 3.082, 23.963], [0.678, 3.094, 22.444], [10.44, 4.347, 19.235], [8.662, 3.197, 19.894], [10.062, 4.842, 22.149], [4.593, 10.457, 18.151], [2.085, 8.34, 21.955], [3.43, 1.086, 16.79], [3.758, 4.105, 16.577], [5.957, 2.796, 15.647], [7.333, 8.342, 21.95], [8.547, 6.041, 17.174], [10.06, 8.343, 22.143], [8.935, 5.706, 19.189], [2.088, 4.844, 21.962], [8.591, 8.342, 23.532], [3.341, 1.335, 23.54], [7.369, 1.467, 19.759], [3.331, 2.385, 18.978], [7.335, 4.85, 21.946], [5.708, 4.705, 16.207], [4.492, 10.084, 23.965], [5.934, 8.816, 18.17], [9.738, 10.092, 23.958], [8.588, 1.342, 23.529], [7.332, 1.343, 21.943], [0.703, 10.043, 20.197], [6.379, 6.618, 20.287], [10.061, 1.345, 22.145], [4.805, 1.335, 22.144], [5.834, 6.189, 12.897], [0.954, 3.047, 20.41], [4.81, 4.838, 22.152], [3.341, 8.334, 23.541], [6.69, 4.948, 17.89], [7.137, 6.86, 14.137], [8.588, 4.842, 23.532], [9.98, 9.523, 18.45], [5.923, 10.088, 22.433], [6.159, 8.569, 14.441], [8.592, 1.872, 15.277], [10.175, 6.5, 16.126], [2.085, 1.347, 21.955], [4.809, 8.336, 22.15], [3.187, 10.084, 19.485], [7.298, 6.593, 23.911], [3.391, 6.921, 19.002], [0.679, 6.593, 22.44], [5.928, 6.588, 22.438], [3.344, 4.835, 23.545], [1.94, 1.232, 19.881], [0.478, 4.939, 13.878], [8.488, 10.204, 19.74], [4.922, 6.548, 15.872], [7.501, 5.197, 15.323], [0.905, 6.472, 20.283], [6.018, 10.232, 20.283], [1.841, 9.907, 15.779], [2.509, 6.494, 16.746], [7.004, 1.48, 16.382], [0.073, 6.66, 14.288], [1.529, 7.764, 14.545], [8.96, 7.277, 13.494], [8.666, 8.015, 18.409], [1.14, 8.437, 18.016], [7.386, 7.456, 16.313], [2.562, 2.759, 17.165], [3.411, 4.713, 19.918], [9.605, 4.008, 17.364], [3.884, 9.001, 16.691], [1.22, 2.424, 15.706], [10.269, 2.778, 13.43], [10.126, 10.435, 16.717], [5.648, 8.357, 16.203], [6.17, 10.384, 16.12], [5.97, 1.468, 18.179]]}, "structure_after_r2SCAN": {"cell_angstrom": [10.5, 10.5, 29.0], "elements": "Si O O Si O O O O O O O O O O Si O O O O Si O Si O Si O O O Si O O Si O Si Si O O O O O Si O O Si Si Si Si Si O O O O O O Si Si O O O Si Si Si Si O O O O O O Si Si O O O O Hf O O Hf Hf O O Hf O O O O O Hf Hf O O Hf Hf O O Hf O O O O O Hf O O O Hf Hf Hf O O Hf O O O Hf O O O O O O O O Hf O Hf Hf Hf Hf O O O O O O O O Hf Hf Hf Hf O O O O O O Sr Sr Ta Ta O O O O O Ta Sr O O O Sr O Ta O O", "tags": "1001111100110100100000001010110110011001000101000001100100111100111110012212212222211111122211212111212122211212122211221122112121112212122211111111111111111111111111", "positions_angstrom": [[5.369, 5.179, 9.664], [6.033, 1.217, 6.069], [3.886, 8.082, 8.385], [3.166, 4.265, 11.48], [1.236, 1.186, 11.817], [0.396, 6.622, 11.618], [10.308, 0.341, 9.61], [6.789, 4.486, 10.164], [4.447, 2.524, 7.796], [1.002, 2.716, 5.032], [3.312, 2.796, 12.195], [7.712, 2.203, 11.094], [8.086, 0.843, 7.755], [1.417, 7.854, 9.475], [3.244, 1.565, 8.325], [6.092, 9.52, 7.601], [1.532, 4.264, 11.224], [9.304, 9.105, 7.804], [6.905, 5.936, 5.798], [1.547, 9.244, 5.636], [5.449, 5.414, 8.048], [9.769, 4.477, 8.265], [0.288, 3.91, 7.165], [2.596, 6.413, 5.759], [6.476, 0.137, 12.14], [10.462, 9.365, 5.357], [7.943, 10.161, 10.025], [6.982, 0.121, 6.771], [3.649, 5.438, 12.422], [4.076, 4.256, 10.107], [2.14, 1.703, 5.647], [9.302, 4.312, 11.422], [4.537, 6.841, 11.974], [4.805, 9.402, 8.572], [7.857, 9.764, 5.703], [8.91, 3.339, 9.037], [2.933, 7.559, 11.582], [8.753, 5.523, 7.575], [1.642, 5.239, 5.161], [2.834, 1.462, 11.437], [5.622, 3.816, 5.896], [9.032, 7.354, 5.74], [8.516, 5.862, 6.011], [7.794, 0.594, 11.345], [4.952, 2.414, 6.245], [0.142, 0.11, 11.207], [9.152, 8.893, 6.169], [4.192, 6.049, 5.74], [2.104, 0.169, 5.095], [2.278, 7.878, 5.054], [9.487, 4.816, 5.15], [2.797, 1.752, 9.849], [0.729, 9.17, 11.573], [5.515, 5.344, 6.412], [2.284, 7.912, 8.136], [5.289, 9.675, 10.056], [2.138, 6.531, 7.314], [2.01, 1.713, 7.283], [8.956, 10.373, 8.767], [1.464, 7.786, 11.092], [0.2, 5.138, 10.972], [8.115, 3.621, 10.427], [3.814, 0.082, 8.163], [1.738, 9.137, 7.24], [0.067, 5.316, 9.38], [9.281, 0.451, 12.09], [5.149, 6.56, 10.445], [3.779, 0.25, 11.898], [5.117, 9.834, 11.642], [0.465, 4.179, 5.575], [3.65, 2.209, 5.298], [5.006, 8.419, 12.295], [7.139, 10.126, 24.081], [1.892, 3.115, 24.098], [6.972, 8.559, 19.908], [1.892, 10.12, 24.086], [4.335, 6.612, 24.148], [1.914, 8.105, 19.946], [5.764, 3.115, 22.607], [9.579, 3.119, 24.144], [7.139, 3.123, 24.075], [0.519, 10.121, 22.615], [9.581, 6.622, 24.138], [0.753, 1.746, 18.377], [1.496, 4.406, 18.277], [8.14, 1.649, 18.03], [5.897, 3.182, 20.48], [9.814, 2.111, 16.957], [7.116, 4.784, 20.058], [1.891, 6.622, 24.097], [4.335, 3.11, 24.142], [0.521, 3.122, 22.624], [10.287, 4.399, 19.435], [8.507, 3.23, 20.079], [9.904, 4.87, 22.329], [4.419, 10.433, 18.341], [1.928, 8.368, 22.135], [3.239, 1.092, 16.999], [3.617, 4.111, 16.776], [5.817, 2.814, 15.822], [7.176, 8.37, 22.13], [8.396, 6.067, 17.347], [9.902, 8.371, 22.323], [8.768, 5.74, 19.369], [1.931, 4.873, 22.142], [8.434, 8.37, 23.712], [3.183, 1.363, 23.72], [7.199, 1.503, 19.923], [3.156, 2.416, 19.174], [7.177, 4.878, 22.126], [5.567, 4.728, 16.373], [4.334, 10.113, 24.145], [5.772, 8.822, 18.314], [9.58, 10.12, 24.138], [8.43, 1.37, 23.709], [7.174, 1.371, 22.123], [0.527, 10.071, 20.372], [6.209, 6.644, 20.462], [9.903, 1.374, 22.325], [4.648, 1.364, 22.323], [5.842, 6.254, 12.928], [0.794, 3.079, 20.592], [4.653, 4.866, 22.332], [3.183, 8.362, 23.72], [6.544, 4.976, 18.054], [7.048, 6.889, 14.268], [8.431, 4.87, 23.712], [9.81, 9.528, 18.643], [5.765, 10.116, 22.612], [5.956, 8.533, 14.549], [8.458, 1.884, 15.451], [10.011, 6.479, 16.235], [1.927, 1.375, 22.135], [4.651, 8.364, 22.33], [2.998, 10.1, 19.66], [7.141, 6.622, 24.091], [3.238, 6.969, 19.206], [0.522, 6.621, 22.62], [5.77, 6.616, 22.617], [3.186, 4.864, 23.725], [1.756, 1.272, 20.061], [0.345, 4.959, 13.916], [8.3, 10.233, 19.886], [4.746, 6.554, 16.067], [7.331, 5.213, 15.459], [0.734, 6.501, 20.457], [5.837, 10.245, 20.451], [1.663, 9.915, 15.979], [2.357, 6.518, 16.954], [6.839, 1.482, 16.55], [-0.038, 6.668, 14.416], [1.404, 7.773, 14.711], [8.876, 7.343, 13.642], [8.484, 8.027, 18.569], [0.97, 8.434, 18.193], [7.226, 7.469, 16.438], [2.402, 2.783, 17.355], [3.281, 4.742, 20.1], [9.452, 4.07, 17.547], [3.731, 9.019, 16.847], [1.055, 2.463, 15.878], [10.176, 2.771, 13.605], [9.96, 10.474, 16.94], [5.487, 8.365, 16.328], [6.079, 10.36, 16.232], [5.802, 1.433, 18.33]]}, "run_times": ["melt and quench of 2 cells with the learned potential PET-MAD, 64 runs (166 atoms): 3,141 to 6,192 s each on 4 vCPUs (AMD EPYC).", "r²SCAN relaxation, 128 runs (166 atoms): 117 to 1,399 s each on 16 vCPUs (AMD EPYC, Intel Xeon).", "HSE06 single point, 4 runs (166 atoms): 472 to 750 s each on 16 vCPUs (AMD EPYC, Intel Xeon)."]}